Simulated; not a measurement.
{"formula": "Ca2BiF", "space_group": "P2_1/c", "property": "self-trapping of a carrier as a small polaron", "of": {"carrier": "electron"}, "method": {"name": "r²SCAN+rVV10 supercell at one k-point, searched from several distortions in PBEsol, with the carrier's self-interaction avoided by taking its energy from an orbital of the distorted, neutral cell and its forces from a run with a twentieth of it", "program": "VASP 6.6.1, with our DFT code for the permittivities", "known_error": "In 34 cases in oxides and halides, of which only three were free holes, it agreed with measurement on whether a carrier traps itself."}, "notes": ["A starting distortion around a single atom was calculated for Ca, and for no other element.", "The values leave out spin–orbit coupling.", "The remaining notes are on the crystal's structure and ground state.", "Without spin–orbit coupling, the gap in r²SCAN+rVV10 of a compound of Pb, Bi or Po can be far wider than the real one, as it is in PbTe and Bi₂Te₃.", "With spin–orbit coupling a gap in r²SCAN+rVV10 is usually too narrow, so it needn't be nearer the real one than the gap without."], "structure": {"cell": {"a": 9.001, "b": 6.67, "c": 7.064, "beta": 101.91}, "sites": [["Ca", "4e", 0.0428, 0.2398, 0.3807], ["Ca", "4e", 0.3574, 0.5064, 0.2185], ["Bi", "4e", 0.2821, 0.5113, 0.688], ["F", "4e", 0.0993, 0.0449, 0.6561]], "relaxed_in": "r²SCAN+rVV10", "starting_structure": "a calculated one from the Alexandria database"}, "values": {"trapping_energy_eV": 0.0}, "ground_state": {"method": "r²SCAN+rVV10", "program": "our DFT code", "energy_above_hull_meV_per_atom": 18, "magnetic_order": "none"}, "notes_on_the_results": {"notes": ["The supercell has 48 atoms, and its images lie 9.7 Å apart. In that cell, at one mean-value k-point, away from Γ, VASP relaxed three starting distortions with PBEsol, in which none bound the electron, and then the likeliest of them with r²SCAN+rVV10. In r²SCAN+rVV10, at that k-point, the undistorted cell's lowest empty orbital is 83% on Ca and 14% on Bi, counting only what lies within spheres about the atoms, which would miss much of it if it is s-like.", "No self-trapped electron was found. From the likeliest starting structure it spread too far to count as localised in both functionals, even when the forces that it exerts on the atoms were artificially increased. So the trapping energy is given as 0. A large polaron, wider than the cell, isn't ruled out."]}, "run_times": {"this_property": ["Our DFT code, r²SCAN single point (16 atoms, 24 k-points): 14 s on 4 vCPUs (AMD EPYC).", "Our DFT code, r²SCAN single point (16 atoms, 90 k-points): 11 s on 16 vCPUs (AMD EPYC).", "Our DFT code, r²SCAN single point with band energies (16 atoms, 24 k-points, bands at 74 k-points): 17 s on 16 vCPUs (AMD EPYC).", "Our DFT code, r²SCAN single point with band energies, 2 runs (16 atoms, 24 k-points): 17 s (bands at 10 k-points) and 24 s (bands at 22 k-points) on 4 vCPUs (AMD EPYC).", "Our DFT code, r²SCAN DFPT Γ-point phonons, permittivity and Born charges with their ground state (16 atoms, 36 k-points, 100-point k-mesh for the density and further k-points of its own for the field's response): 2.0 min on 16 vCPUs (AMD EPYC).", "pydefect, finite-size charge corrections: 3 s on 4 vCPUs (AMD EPYC)."]}}